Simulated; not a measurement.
{"series": "Core levels after adsorption of water and the alcohols, ROH, on amorphous Al₂O₃ with 7.2 F per nm²", "what_changes": "the group R", "about": "These values are gathered from the members' own records, and the series may have further members that aren't given here. A pair of members is compared in the methods that have both. The methods disagree on it if two put it in opposite orders, each by more than any stated margin, and it's otherwise too close to tell if one is within that margin. Signs are counted likewise. A percentage is null where the mean size is within the margin. Agreement between methods doesn't show that they're right.", "quantities": [{"quantity": "O 1s binding energy from the clean face's vacuum level, in eV", "methods_and_checks": ["Plane-wave PAW DFT in VASP 6.6.1, as the difference of total energies with and without a core hole, corrected on a surface for the hole's periodic images. Each functional takes the same structure, which r²SCAN+rVV10 in our DFT code relaxed, mostly from a learned potential's proposal. Each element's binding energies are tied to one measured line, so the functionals' agreement on their size shows little, and it's their changes between members that test them. The runs have a frozen core, and on our test molecules r²SCAN's 2p shifts of Al, Si, P and S were on average 6 to 7% larger than all-electron PySCF's, by up to 0.6 eV, and some metals' were off by as large a share or more. A small shift whose initial- and final-state parts nearly cancel can be off by a larger one. A member with unlike atoms of an element gives the sort that its note names. Unless the quantity names an element, that atom can be of another element from one member to the next, as the one that binds comes first. Outside metals each face has its own zero, its vacuum level, so a change of binding energy between faces includes that of their potentials, and spectra wouldn't show it as it stands. Members can differ in their site and coverage, and their own records have the known errors."], "members": [{"member": "H2O", "note": "1s of O in H2O, bonded to 2 H, and to Al of the surface; its sort is unchecked against measurements", "r²SCAN": 541.71, "HSE06": 541.73, "PBEsol": 541.57}, {"member": "MeOH", "note": "1s of O in MeOH, bonded to H and C, and to Al of the surface; its sort is unchecked against measurements", "r²SCAN": 541.44, "HSE06": 541.46, "PBEsol": 541.42}, {"member": "EtOH", "note": "1s of O in EtOH, bonded to H and C, and to Al of the surface; its sort is unchecked against measurements", "r²SCAN": 541.07, "HSE06": 541.09, "PBEsol": 541.04}, {"member": "iPrOH", "note": "1s of O in iPrOH, bonded to H and C, and to Al of the surface; its sort is unchecked against measurements", "r²SCAN": 540.77, "HSE06": 540.79, "PBEsol": 540.75}], "agreement": {"margin": 0.1, "all methods": {"on_each_member's_sign": {"agree": 4, "disagree": 0}, "on_each_pair's_order": {"agree": 6, "disagree": 0}}, "HSE06 against r²SCAN": {"on_each_member's_sign": {"agree": 4, "disagree": 0}, "on_each_pair's_order": {"agree": 6, "disagree": 0}, "mean_difference": 0.02, "mean_absolute_difference_as_percent_of_the_mean_size": 0.0, "mean_absolute_difference_in_changes_between_members_as_percent_of_their_mean_size": 0.0}, "PBEsol against r²SCAN": {"on_each_member's_sign": {"agree": 4, "disagree": 0}, "on_each_pair's_order": {"agree": 6, "disagree": 0}, "mean_difference": -0.0525, "mean_absolute_difference_as_percent_of_the_mean_size": 0.0, "mean_absolute_difference_in_changes_between_members_as_percent_of_their_mean_size": 11.6}}}, {"quantity": "shift of the named atom's line from the free molecule's, in eV", "methods_and_checks": ["Plane-wave PAW DFT in VASP 6.6.1, as the difference of total energies with and without a core hole, corrected on a surface for the hole's periodic images. Each functional takes the same structure, which r²SCAN+rVV10 in our DFT code relaxed, mostly from a learned potential's proposal. Each element's binding energies are tied to one measured line, so the functionals' agreement on their size shows little, and it's their changes between members that test them. The runs have a frozen core, and on our test molecules r²SCAN's 2p shifts of Al, Si, P and S were on average 6 to 7% larger than all-electron PySCF's, by up to 0.6 eV, and some metals' were off by as large a share or more. A small shift whose initial- and final-state parts nearly cancel can be off by a larger one. A member with unlike atoms of an element gives the sort that its note names. Unless the quantity names an element, that atom can be of another element from one member to the next, as the one that binds comes first. Outside metals each face has its own zero, its vacuum level, so a change of binding energy between faces includes that of their potentials, and spectra wouldn't show it as it stands. Members can differ in their site and coverage, and their own records have the known errors."], "members": [{"member": "H2O", "note": "1s of O in H2O, bonded to 2 H, and to Al of the surface; counted from free H2O's O bonded to 2 H; its sort is unchecked against measurements", "r²SCAN": 1.82, "HSE06": 1.83, "PBEsol": 1.67}, {"member": "MeOH", "note": "1s of O in MeOH, bonded to H and C, and to Al of the surface; counted from free MeOH's O bonded to H and C; its sort is unchecked against measurements", "r²SCAN": 2.34, "HSE06": 2.36, "PBEsol": 2.24}, {"member": "EtOH", "note": "1s of O in EtOH, bonded to H and C, and to Al of the surface; counted from free EtOH's O bonded to H and C; its sort is unchecked against measurements", "r²SCAN": 2.31, "HSE06": 2.33, "PBEsol": 2.21}, {"member": "iPrOH", "note": "1s of O in iPrOH, bonded to H and C, and to Al of the surface; counted from free iPrOH's O bonded to H and C; its sort is unchecked against measurements", "r²SCAN": 2.28, "HSE06": 2.3, "PBEsol": 2.18}], "agreement": {"margin": 0.1, "all methods": {"on_each_member's_sign": {"agree": 4, "disagree": 0}, "on_each_pair's_order": {"agree": 3, "disagree": 0, "too_close_to_tell": 3}}, "HSE06 against r²SCAN": {"on_each_member's_sign": {"agree": 4, "disagree": 0}, "on_each_pair's_order": {"agree": 3, "disagree": 0, "too_close_to_tell": 3}, "mean_difference": 0.0175, "mean_absolute_difference_as_percent_of_the_mean_size": 0.8, "mean_absolute_difference_in_changes_between_members_as_percent_of_their_mean_size": 1.9}, "PBEsol against r²SCAN": {"on_each_member's_sign": {"agree": 4, "disagree": 0}, "on_each_pair's_order": {"agree": 3, "disagree": 0, "too_close_to_tell": 3}, "mean_difference": -0.112, "mean_absolute_difference_as_percent_of_the_mean_size": 5.1, "mean_absolute_difference_in_changes_between_members_as_percent_of_their_mean_size": 9.4}}}, {"quantity": "shift from the substrate's own line, of a surface atom that the species has changed, in eV", "methods_and_checks": ["Plane-wave PAW DFT in VASP 6.6.1, as the difference of total energies with and without a core hole, corrected on a surface for the hole's periodic images. Each functional takes the same structure, which r²SCAN+rVV10 in our DFT code relaxed, mostly from a learned potential's proposal. Each element's binding energies are tied to one measured line, so the functionals' agreement on their size shows little, and it's their changes between members that test them. The runs have a frozen core, and on our test molecules r²SCAN's 2p shifts of Al, Si, P and S were on average 6 to 7% larger than all-electron PySCF's, by up to 0.6 eV, and some metals' were off by as large a share or more. A small shift whose initial- and final-state parts nearly cancel can be off by a larger one. A member with unlike atoms of an element gives the sort that its note names. Unless the quantity names an element, that atom can be of another element from one member to the next, as the one that binds comes first. Outside metals each face has its own zero, its vacuum level, so a change of binding energy between faces includes that of their potentials, and spectra wouldn't show it as it stands. Members can differ in their site and coverage, and their own records have the known errors."], "members": [{"member": "H2O", "note": "2p3/2 of surface Al bonded to F and 4 O, and to O of the species; its sort is unchecked against measurements", "r²SCAN": 0.75, "HSE06": 0.73, "PBEsol": 0.68}, {"member": "MeOH", "note": "2p3/2 of surface Al bonded to F and 4 O, and to O of the species; its sort is unchecked against measurements", "r²SCAN": 0.74, "HSE06": 0.71, "PBEsol": 0.67}, {"member": "EtOH", "note": "2p3/2 of surface Al bonded to F and 4 O, and to O of the species; its sort is unchecked against measurements", "r²SCAN": 0.71, "HSE06": 0.69, "PBEsol": 0.65}, {"member": "iPrOH", "note": "2p3/2 of surface Al bonded to F and 4 O, and to O of the species; its sort is unchecked against measurements", "r²SCAN": 0.66, "HSE06": 0.64, "PBEsol": 0.6}], "agreement": {"margin": 0.1, "all methods": {"on_each_member's_sign": {"agree": 4, "disagree": 0}, "on_each_pair's_order": {"agree": 0, "disagree": 0, "too_close_to_tell": 6}}, "HSE06 against r²SCAN": {"on_each_member's_sign": {"agree": 4, "disagree": 0}, "on_each_pair's_order": {"agree": 0, "disagree": 0, "too_close_to_tell": 6}, "mean_difference": -0.0225, "mean_absolute_difference_as_percent_of_the_mean_size": 3.1, "mean_absolute_difference_in_changes_between_members_as_percent_of_their_mean_size": null}, "PBEsol against r²SCAN": {"on_each_member's_sign": {"agree": 4, "disagree": 0}, "on_each_pair's_order": {"agree": 0, "disagree": 0, "too_close_to_tell": 6}, "mean_difference": -0.065, "mean_absolute_difference_as_percent_of_the_mean_size": 9.1, "mean_absolute_difference_in_changes_between_members_as_percent_of_their_mean_size": null}}}, {"quantity": "C 1s binding energy from the clean face's vacuum level, in eV", "methods_and_checks": ["Plane-wave PAW DFT in VASP 6.6.1, as the difference of total energies with and without a core hole, corrected on a surface for the hole's periodic images. Each functional takes the same structure, which r²SCAN+rVV10 in our DFT code relaxed, mostly from a learned potential's proposal. Each element's binding energies are tied to one measured line, so the functionals' agreement on their size shows little, and it's their changes between members that test them. The runs have a frozen core, and on our test molecules r²SCAN's 2p shifts of Al, Si, P and S were on average 6 to 7% larger than all-electron PySCF's, by up to 0.6 eV, and some metals' were off by as large a share or more. A small shift whose initial- and final-state parts nearly cancel can be off by a larger one. A member with unlike atoms of an element gives the sort that its note names. Unless the quantity names an element, that atom can be of another element from one member to the next, as the one that binds comes first. Outside metals each face has its own zero, its vacuum level, so a change of binding energy between faces includes that of their potentials, and spectra wouldn't show it as it stands. Members can differ in their site and coverage, and their own records have the known errors."], "members": [{"member": "MeOH", "note": "1s of C in MeOH, bonded to 3 H and O; its sort is unchecked against measurements", "r²SCAN": 293.66, "HSE06": 293.73, "PBEsol": 293.54}, {"member": "EtOH", "note": "1s of C in EtOH, bonded to 2 H, O and C; its sort is unchecked against measurements", "r²SCAN": 293.55, "HSE06": 293.63, "PBEsol": 293.46}, {"member": "iPrOH", "note": "1s of C in iPrOH, bonded to H, O and 2 C; its sort is unchecked against measurements", "r²SCAN": 293.45, "HSE06": 293.56, "PBEsol": 293.41}], "agreement": {"margin": 0.1, "all methods": {"on_each_member's_sign": {"agree": 3, "disagree": 0}, "on_each_pair's_order": {"agree": 1, "disagree": 0, "too_close_to_tell": 2}}, "HSE06 against r²SCAN": {"on_each_member's_sign": {"agree": 3, "disagree": 0}, "on_each_pair's_order": {"agree": 1, "disagree": 0, "too_close_to_tell": 2}, "mean_difference": 0.0867, "mean_absolute_difference_as_percent_of_the_mean_size": 0.0, "mean_absolute_difference_in_changes_between_members_as_percent_of_their_mean_size": 19.0}, "PBEsol against r²SCAN": {"on_each_member's_sign": {"agree": 3, "disagree": 0}, "on_each_pair's_order": {"agree": 1, "disagree": 0, "too_close_to_tell": 2}, "mean_difference": -0.0833, "mean_absolute_difference_as_percent_of_the_mean_size": 0.0, "mean_absolute_difference_in_changes_between_members_as_percent_of_their_mean_size": 38.1}}}]}